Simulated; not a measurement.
{"formula": "Ag2Al2Te3S", "space_group": "C2", "property": "point defect", "of": {"defect": "Mg on Al's site"}, "method": {"name": "r²SCAN+rVV10 supercell at one k-point, searched from several starting structures in PBEsol, corrected for its size, and set against HSE06's band edges", "program": "VASP 6.6.1, with our DFT code for the band edges and the permittivity, and pydefect 0.10.1 for the correction", "known_error": "Twenty-four acceptors' levels were 0.26 eV from measured ones on average, and mostly too deep; formation energies were 0.5 eV off for Schottky and Frenkel pairs, nearly all in halides, and a like calculation of neutral oxygen vacancies was 0.8 eV off."}, "notes": ["Charges from +1 to −1 were calculated, in a supercell of 48 atoms whose images lie 11.5 Å apart. There, at one mean-value k-point, away from Γ, VASP relaxed eight defect structures with PBEsol, and then, with r²SCAN+rVV10, the best at each charge that the defect held. A relaxation stops, often at its first step in the second functional, once it is predicted to gain under 4 meV more in the first or 8 meV in the second, and that gain is counted. One that runs out of steps may have up to 50 meV left. The size correction (after Kumagai and Oba) uses a static permittivity of 8.9 to 9.5 by axis.", "The remaining notes are on the crystal's structure and ground state.", "r²SCAN+rVV10 puts Cu's and Ag's filled d levels too high, so such a compound's gap is typically 0.6 to 1.1 eV too narrow, and can close."], "caution": "Some of these results are doubtful; see the notes after them.", "structure": {"cell": {"a": 12.931, "b": 6.252, "c": 6.12, "beta": 116.75}, "sites": [["Ag", "4c", 0.1121, 0, 0.8313], ["Al", "4c", 0.1183, 0.4647, 0.3849], ["Te", "2a", 0, 0.7032, 0], ["Te", "4c", 0.2476, 0.2207, 0.2635], ["S", "2b", 0, 0.2751, 0.5]], "relaxed_in": "r²SCAN+rVV10", "starting_structure": "a calculated one, made by putting other elements into a structure from the Materials Project or the Crystallography Open Database and relaxing it with the learned potential PET-OMat"}, "values": {"host_band_gap_eV": 2.15, "stable_charges": [0, -1], "transition_levels": [{"charges": "0/-1", "above_valence_band_eV": 0.08, "below_conduction_band_eV": 2.07, "kind": "probably a shallow acceptor"}], "formation_energy_with_fermi_level_at_valence_band_top_eV": {"0": 1.51, "-1": 1.59}, "formation_energy_with_fermi_level_in_mid_gap_eV": 0.51, "growth_for_these_energies": {"favours_the_defect": "most", "chemical_potentials_from_elements_at_0_K_eV": {"Mg": -2.47, "Al": -1.47}, "in_equilibrium_with": ["the phases into which the crystal would decompose, in its place", "elemental Te", "solid Ag₂Te from the Materials Project", "solid Al₂S₃ from the Materials Project", "solid AgAlTe₂ from the Materials Project", "solid MgAl₂S₄ from the Materials Project"]}, "unpaired_electrons": {"0": 1, "-1": 0}}, "ground_state": {"method": "r²SCAN+rVV10", "program": "our DFT code", "energy_above_hull_meV_per_atom": 37, "magnetic_order": "none"}, "notes_on_the_results": {"notes": ["Aligned by the mean electrostatic potential, HSE06's valence-band top lies 0.35 eV below r²SCAN+rVV10's, and its conduction-band bottom 0.12 eV above r²SCAN+rVV10's, whose gap is 1.69 eV with the supercell's settings. These values leave out spin–orbit coupling, which narrows the ground state's gap by 0.09 eV. Unless it is said below, a deep level stays put while those edges move, so its depth changes by that edge's shift.", "At a charge of 0 the hole has a wide orbital made of the band's own states, so that hole's energy is counted from the valence-band top, and moves with it from r²SCAN to HSE06.", "At a charge of −1, it has 1 S at 2.41 Å and 3 Te at 2.73 Å, where Al had 1 S at 2.28 Å and 3 Te at 2.61 Å. At a charge of 0, with one unpaired electron and 47% of the atoms' spin on five Te and two Ag, it has 1 S at 2.40 Å and 3 Te at 2.74 to 2.77 Å, where Al had 1 S at 2.28 Å and 3 Te at 2.61 Å.", "These energies put the crystal 37 meV per atom above its competing phases of other formulas, so it is taken as level with them, which narrows the chemical potentials' range or fixes them.", "At a charge of +1 at least one starting structure didn't settle, or rearranged the whole cell, and is left out.", "With the Fermi level at the valence-band top, the formation energy is 1.75 eV at a charge of +1. By these runs that charge is never stable, and in a larger cell the defect may not keep it.", "With the Fermi level less than 0.56 eV below the conduction-band bottom its energy is below zero, so it would form until it had pushed the Fermi level back.", "The level (0/−1) is probably shallow, since nearly all of its depth is the correction for the cell's size. Only the nearest neighbours are listed, so longer bonds may be left out."]}, "run_times": {"this_property": ["Our DFT code, r²SCAN single point, 2 runs (8 atoms): 8 s (48 k-points) and 11 s (180 k-points) on 4 vCPUs.", "Our DFT code, r²SCAN single point with band energies, 3 runs (8 atoms): from 8 s (48 k-points, bands at 5 k-points) to 20 s (48 k-points, bands at 106 k-points) on 4 vCPUs, summing to 36 s.", "Our DFT code, HSE06 single point with band energies (8 atoms, 50 k-points, bands at 4 k-points): 2.2 min on 16 vCPUs (AMD EPYC).", "Our DFT code, r²SCAN DFPT Γ-point phonons, permittivity and Born charges with their ground state (8 atoms, 72 k-points, further k-points of its own for the field's response): 76 s on 16 vCPUs (Intel Xeon).", "pydefect, finite-size charge corrections, 8 runs: 2 to 3 s each on 4 vCPUs (AMD EPYC), summing to 17 s.", "Its runs, timed or not, include those on the perfect crystal, and any on an element, but not those behind its hull of competing phases."]}}